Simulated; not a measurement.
{"formula": "KNaSnF6", "space_group": "P312", "property": "Mössbauer parameters", "of": {"nucleus": "119Sn"}, "method": {"name": "r²SCAN", "program": "dft", "known_error": "In our tests its isomer shifts missed 27 measured ones by 0.12 mm/s on average, and its splittings were typically a quarter off, and too large for tin(II)."}, "notes": ["The parameters are for atoms at rest. Velocities are for the γ ray of 23.87 keV. The splitting has the sign of eQVzz, for the excited level's tabulated quadrupole moment Q of −132 mb (Stone, IAEA, INDC(NDS)-0833, 2021).", "The isomer shift is against CaSnO₃ or SnO₂, from the density at the nucleus by a straight line that is fitted to the measured shifts of 27 sites. How well it ranks similar crystals hasn't been tested.", "Spin–orbit coupling is left out, which can move the gradients at and beside Sn. In our tests it moved some heavy elements' by next to nothing, and Bi's in Bi₂Se₃ by over half.", "The remaining notes are on the crystal's structure and ground state.", "The gap of a halide in r²SCAN is typically 25 to 35% too narrow, by our tests."], "values": {"sites": {"Sn": {"isomer_shift_mm_per_s": -0.26, "quadrupole_splitting_mm_per_s": -0.19, "Vzz_1e21_V_per_m2": 2.33, "asymmetry": 0, "Vzz_axis": "along c"}}}, "structure": {"cell": {"a": 5.753, "c": 5.416}, "sites": [["K", "1a", 0, 0, 0], ["Na", "1d", "1/3", "2/3", 0.5], ["Sn", "1f", "2/3", "1/3", 0.5], ["F", "6l", 0.39, 0.041, 0.7041]], "relaxed_in": "r²SCAN", "starting_structure": "a calculated one from the Alexandria database"}, "ground_state": {"method": "r²SCAN", "program": "dft", "energy_above_hull_meV_per_atom": 17, "magnetic_order": "none"}, "notes_on_the_results": {"notes": ["By Löwdin's projections, Sn's valence shell holds 0.72 s and 1.22 p electrons, of which the p orbital along the axis of Vzz holds 0.39 electrons, and the two across it 0.41 each on average. These counts move charge from anions to cations, so they compare only between sites with like neighbours, and to about 0.03 electron. In our tests an imbalance of under 0.2 electron followed the gradient poorly. In a few test crystals an s electron was worth about +3.6 mm/s of shift, and a p electron −0.4.", "The remaining notes are on the crystal's structure and ground state.", "The crystal lies 17 meV per atom above another structure of this formula, a measured one (COD 1534502) in space group Pna2_1."]}, "run_times": {"this_property": ["r²SCAN single point with electric field gradients (9 atoms, 7×7×7 k-mesh): 20 s on 4 vCPUs (Intel Xeon).", "r²SCAN single point (9 atoms, 7×7×7 k-mesh): 25 s on 4 vCPUs (Intel Xeon).", "Together these used 3.0 vCPU-minutes."]}}